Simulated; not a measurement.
{"formula": "ZrCoGe3", "space_group": "Pbcm", "property": "electric field gradients and quadrupole couplings", "method": {"name": "r²SCAN", "program": "dft", "known_error": "In our tests on 74 crystals, none a known magnet or with a U, 83 quadrupole couplings lay typically 10% from the measured ones, but small ones can be far off, and in four salts with nearly degenerate d orbitals Fe's Mössbauer splittings were mostly 1.6 to 3 times too large."}, "notes": ["The gradients are for atoms at rest. Vzz is the tensor's principal value of largest size. A coupling is the size of eQVzz/h, for the isotope's tabulated quadrupole moment Q (Stone, IAEA, INDC(NDS)-0833, 2021). A site's number counts its element's sites in the structure's order.", "The gradients are those of the magnetic state, whose order, uneven filling of the orbitals or slight distortion can give a site a gradient or an asymmetry that the structure's symmetry forbids. Where it makes a site's atoms differ, the largest is given. An NQR line leaves out the hyperfine field of that order, which would split it.", "The remaining notes are on the crystal's structure and ground state.", "r²SCAN puts the magnetic metals Cr, Fe and Co too low in energy beside many of their compounds, so one that has been made can seem unstable, most of all where that element is among its competing phases.", "r²SCAN can give a metal moments that are too large, or that the real one lacks, and can choose the wrong order."], "caution": "Some of these results are doubtful; see the notes after them.", "structure": {"cell": {"a": 11.302, "b": 5.393, "c": 5.328}, "sites": [["Zr", "4d", 0.194, 0.0024, 0.25], ["Co", "4c", 0.3962, 0.25, 0], ["Ge", "4c", 0.0011, 0.25, 0], ["Ge", "4d", 0.2776, 0.5184, 0.25], ["Ge", "4d", 0.4421, 0.8964, 0.25]], "relaxed_in": "r²SCAN", "starting_structure": "a calculated one from the Alexandria database"}, "values": {"sites": {"Zr": {"Vzz_1e21_V_per_m2": -3.06, "asymmetry": 0.59, "isotope": "91Zr", "quadrupole_coupling_size_MHz": 13.0, "highest_NQR_line_MHz": 3.68}, "Co": {"Vzz_1e21_V_per_m2": -1.25, "asymmetry": 1.0, "isotope": "59Co", "quadrupole_coupling_size_MHz": 12.6, "highest_NQR_line_MHz": 2.42}, "Ge1": {"Vzz_1e21_V_per_m2": -13.8, "asymmetry": 0.06, "isotope": "73Ge", "quadrupole_coupling_size_MHz": 65.3, "highest_NQR_line_MHz": 10.9}, "Ge2": {"Vzz_1e21_V_per_m2": 12.6, "asymmetry": 0.29, "isotope": "73Ge", "quadrupole_coupling_size_MHz": 59.5, "highest_NQR_line_MHz": 9.85}, "Ge3": {"Vzz_1e21_V_per_m2": -12.6, "asymmetry": 0.41, "isotope": "73Ge", "quadrupole_coupling_size_MHz": 59.7, "highest_NQR_line_MHz": 9.82}}}, "ground_state": {"method": "r²SCAN", "program": "dft", "energy_above_hull_meV_per_atom": 24, "magnetic_order": "antiferromagnetic", "kind_of_order_is_decided_in_this_method": false}, "notes_on_the_results": {"notes": ["By Löwdin's projections, Co's d orbitals hold 7.99 electrons, and dxy + dx²−y² − (dxz + dyz)/2 − dz² is −0.04, with z along the axis of Vzz. These counts move charge from anions to cations, so they compare only between sites with like neighbours, and to about 0.03 electron. A positive imbalance makes Vzz more positive, but uneven p orbitals, which aren't counted, often outweigh it.", "At Zr, Ge1, Ge2 and Ge3, a coarser mesh of k-points may change the gradient by up to a quarter, or by 0.04 × 10²¹ V/m² where it is small.", "Where the asymmetry is near 1, Vzz's sign and axis say little.", "The remaining notes are on the crystal's structure and ground state.", "The magnetic order is undecided, since the lowest states are too close to rank with confidence."]}, "run_times": {"this_property": ["r²SCAN single point with electric field gradients, 2 runs (20 atoms, spin-polarised): 3.6 min (294 k-points) and 5.3 min (576 k-points) on 16 vCPUs (Intel Xeon).", "r²SCAN single point (20 atoms, 294 k-points, spin-polarised): 6.4 min on 16 vCPUs (Intel Xeon).", "Together these used 4.1 vCPU-hours."]}}